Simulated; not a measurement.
{"formula": "Ru3Sn7", "space_group": "Im-3m", "property": "a structure, formation energy and energy above competing phases from up to four learned potentials", "method": {"name": "a look by learned potentials, starting from the crystal as relaxed in r²SCAN", "program": "UPET 0.3.1; MACE 0.3.16; ASE 3.30", "run_in": "the learned potential PET-MAD", "as_run": ["Learned potentials relaxed the crystal again, with its symmetry kept, so the structure and all values here come from their relaxations and not from DFT's. They give no moments and no gap. This is PET-MAD's structure."], "in_general": "Up to four learned potentials, and not DFT, relax the crystal, its elements and its likeliest competing phases: PET-MAD 1.6 and PET-OMATPES, which learned r²SCAN, and PET-OMat and MACE-MPA-0, which learned PBE. The first that suits it gives the values. None has dispersion or tells magnetic orders apart. For nine in ten dense, nonmagnetic crystals, volume was within 1% of r²SCAN's, and energy above competing phases within 25 meV per atom. ASE relaxes each structure, and our own scripts compare their energies. A gas is taken as a solid, with a fixed correction to r²SCAN's gas in the potentials that learned that functional."}, "notes": ["potential | learned from | space group | volume (Å³ per atom) | formation energy (eV per atom) | height above the lowest mixture (meV per atom)", "Fixed settings of the potentials' relaxations of a crystal and its competing phases, unless a run says otherwise: BFGS moves the atoms and the cell together, in steps of up to 0.15 Å, until the forces are under 0.003 eV/Å or ten energies in a row lie within 0.04 meV per atom. It stops after 300 steps, or fewer in a cell of over 20 atoms, and has then settled only if its energy moved by under 2 meV per atom in the last fifth of those steps."], "values": {"volume_in_a_learned_potential_at_its_own_relaxed_structure_in_Å³_per_atom": 20.61, "formation_energy_in_a_learned_potential_at_its_own_relaxed_structures_in_eV_per_atom": -0.164, "energy_above_competing_phases_in_a_learned_potential_at_its_own_relaxed_structures_in_meV_per_atom": -51}, "structure": {"cell": {"a": 9.397}, "sites": [["Ru", "12e", 0.345, 0, 0], ["Sn", "12d", 0.25, 0, 0.5], ["Sn", "16f", 0.1606, 0.1606, 0.1606]], "relaxed_in": "r²SCAN", "starting_structure": "a measured one from the Crystallography Open Database"}, "notes_on_the_results": {"notes": ["Learned potentials relaxed the crystal again, with its symmetry kept, so the structure and all values here come from their relaxations and not from DFT's. They give no moments and no gap. This is PET-MAD's structure.", "Relaxed Ru₃Sn₇: space group Im-3m, 20 atoms in the primitive cell, 20.61 Å³ per atom, 9.14 g/cm³", "{\"group\": \"Im-3m\", \"cell\": {\"a\": 9.377}, \"sites\": [[\"Ru\", \"12e\", 0.3443, 0, 0], [\"Sn\", \"12d\", 0.25, 0, 0.5], [\"Sn\", \"16f\", 0.1611, 0.1611, 0.1611]]}", "Neighbours: Ru has 8 Sn (4 at 2.74 and 4 at 2.76 Å) and 1 Ru at 2.92 Å. Sn1 has 4 Ru at 2.76 Å and 4 Sn at 3.32 Å. Sn2 has 3 Ru at 2.74 Å and 4 Sn (1 at 2.89 and 3 at 3.02 Å).", "PET-MAD | r²SCAN | Im-3m | 20.61 | −0.164 | −51", "PET-OMATPES | r²SCAN | Im-3m | 20.83 | −0.155 | −40", "PET-OMat | PBE | Im-3m | 21.19 | −0.189 | −71", "MACE-MPA-0 | PBE | Im-3m | 20.82 | −0.212 | −63", "Each potential's energies are on its own scale. It relaxed the elements too, and the listed phases that were likeliest to compete: 3 compounds of other formulas. In PET-MAD the energy above these competing phases is −51 meV per atom, which is the height above the mixture.", "In PET-MAD, the lowest mixture is 75% Ru₂Sn₃ (from the Materials Project, space group P-4c2) and 25% elemental Sn (space group Fd-3m), by atoms. In PET-OMATPES, it is 75% Ru₂Sn₃ (structure by analogy, space group Pcca) and 25% elemental Sn (space group Fd-3m), by atoms. In PET-OMat and MACE-MPA-0, it is 90% RuSn₂ (from the Materials Project, space group I4/mcm) and 10% elemental Sn (space group Fd-3m), by atoms.", "Relaxing the crystal took 5 steps in PET-MAD, 5 steps in PET-OMATPES (from PET-MAD's result), 5 steps in PET-OMat and 5 steps in MACE-MPA-0."]}, "run_times": {"this_calculation": ["The learned potentials MACE-MPA-0, PET-MAD, PET-OMat and PET-OMATPES, relaxation in each, 8 runs: from 13 s to 26 s (both of those: 20 atoms) on 4 vCPUs, summing to 2.9 min."]}}